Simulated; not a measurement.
{"formula": "La4AuBr5", "space_group": "C2/m", "property": "Bader charges", "method": {"name": "r²SCAN+rVV10, with Bader's analysis of the density", "program": "our DFT code", "known_error": "In our tests on over 100 crystals, our DFT code's and VASP's mean charges of an element differed by 0.01 e in the median, and by about 0.3 e at most, in perchlorates, where our DFT code's match a calculation with all the electrons."}, "notes": ["Sites are numbered by element in the order of the structure's list, and are given only where an element's atoms differ by 0.05 e or more.", "A Bader charge is not an oxidation state: in a salt it's usually smaller, and in an alloy it also counts how the atoms share the space.", "Our own script averages the atoms' charges, and gives any maximum of the density on a bond between two like atoms of a non-metal or metalloid to those atoms.", "Electrons between the atoms, as in an electride, count as an atom's unless the density has a maximum there.", "The values leave out spin–orbit coupling."], "values": {"mean_charges_e": {"La": 1.57, "Au": -2.31, "Br": -0.8}, "charges_of_unlike_sites_e": {"La1": 1.54, "La2": 1.6, "Br1": -0.8, "Br2": -0.76, "Br3": -0.84}, "mean_basin_volumes_Å3": {"La": 24.5, "Au": 38.4, "Br": 38.7}}, "structure": {"cell": {"a": 18.788, "b": 4.182, "c": 8.827, "beta": 105.58}, "sites": [["La", "4i", 0.1677, 0, 0.0732], ["La", "4i", 0.4887, 0, 0.7613], ["Au", "2a", 0, 0, 0], ["Br", "2c", 0, 0, 0.5], ["Br", "4i", 0.3201, 0, 0.6652], ["Br", "4i", 0.3392, 0, 0.1925]], "relaxed_in": "r²SCAN+rVV10", "starting_structure": "a calculated one from the Alexandria database"}, "ground_state": {"method": "r²SCAN+rVV10", "program": "our DFT code", "energy_above_hull_meV_per_atom": 33, "magnetic_order": "none"}, "run_times": {"this_property": ["Our DFT code, r²SCAN+rVV10 single point with Bader charges (10 atoms, 288 k-points): 20 s on 16 vCPUs (Intel Xeon)."]}}